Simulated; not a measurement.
{"formula": "SrAg2MnS4", "space_group": "I-42m", "property": "magnetocrystalline anisotropy and orbital moments", "method": {"name": "r²SCAN with spin–orbit coupling, in the projected form, by second variation, summed by tetrahedra", "program": "dft", "known_error": "On 20 ferromagnetic metals in our tests, given their measured structures and orders, it had the measured easy direction for 16 and the anisotropy constant within a factor of two for 10, but another order can reverse its sign. r²SCAN has no unique form for spins that can tilt. On 60 random magnets with small cells, in the DFT code but with smearing, older PAW data and coarser k-meshes, the spin–orbit part in its multicollinear form, which we trust less, differed from the projected form's by a median of 21%, and had the other sign for 6. In the projected form, second variation came within 10% of self-consistent runs for 56 of the 58 of those that had both."}, "notes": ["These values belong to the calculated collinear order, which may well not be the real one, and another order would have others.", "The anisotropy field is 2K/M, the magnetic hardness is √(K/μ₀M²), and the bound on the energy product is for a coercivity as large as that field.", "The anisotropy is for 0 K, and includes the dipolar energy. We haven't tested the orbital moments against measurements.", "The remaining notes are on the crystal's structure and ground state.", "Without a U, r²SCAN can turn an insulating sulfide or selenide with moments into a metal, as r²SCAN did GaV₄S₈ in our tests, though most such metals had no gap in HSE06 either.", "r²SCAN can give a metal moments that are too large, or that the real one lacks, and can choose the wrong order."], "structure": {"cell": {"a": 6.801, "c": 7.513}, "sites": [["Ag", "4d", 0, 0.5, 0.25], ["Sr", "2a", 0, 0, 0], ["Mn", "2b", 0, 0, 0.5], ["S", "8i", 0.1992, 0.1992, 0.3338]], "relaxed_in": "r²SCAN", "starting_structure": "a calculated one from the Alexandria database"}, "values": {"anisotropy_constant_MJ_per_m3": 0.39, "anisotropy_energy_meV_per_magnetic_atom": 0.42, "easy_axis": "c", "direction_is_clear_of_the_k_point_error": true, "anisotropy_field_T": 4.4, "magnetic_hardness_parameter": 3.14, "bound_on_the_energy_product_kJ_per_m3": 10, "spin_magnetisation_T": 0.22, "orbital_moments_μB": {"spins along c": {"Ag": 0.027, "Mn": -0.01, "S": -0.004}, "spins along a": {"Ag": 0.009, "Mn": 0.006, "S": 0.0}}}, "ground_state": {"method": "r²SCAN", "program": "dft", "energy_above_hull_meV_per_atom": 80, "magnetic_order": "ferromagnetic"}, "notes_on_the_results": {"notes": ["Spin–orbit coupling is added to the collinear state by second variation. In r²SCAN the spin moments within atomic spheres are Ag −0.11, Mn 3.60, S −0.10 μB.", "The easiest direction is c. Spins along a cost 0.42 meV per magnetic atom more, and along b, the hardest, 0.42. The barrier between the first two is K = 0.389 MJ/m³, to within about 0.032 from the k-points and how they are summed.", "In meV per magnetic atom, the energy along a less that along c is made of +0.41 from spin–orbit coupling in second variation with smearing, +0.00 from removing the smearing and +0.01 from the dipolar fields between the atoms (without a sample's shape). Half the change in each element's spin–orbit energy is Ag +0.26, Sr +0.01, Mn +0.28, S −0.15. That splits what two elements cause together equally between them, and would add up to the first part if second order were exact.", "Orbital moments are means over a site's atoms, projected on orthogonalised (Löwdin) atomic orbitals, in second variation, and positive where parallel to the atom's spin.", "The dipolar part is summed over the spin density of the run without spin–orbit coupling. It leaves out each atom's field on itself, taking an atom to be all the points that lie nearest to it.", "In its projected form, r²SCAN sees the spin density only along the direction that is being tested, so a tilt of the spins away from that direction has no exchange field.", "The finest k-mesh has 1,728 points. The directions' energies are summed on it by tetrahedra, which have no smearing but converge more slowly with the k-mesh. The density, the spin and orbital moments and the elements' shares have a Gaussian smearing of 0.1 eV. The PAW data and the cutoff, of 528 eV, are the defaults of the DFT code.", "The remaining notes are on the crystal's structure and ground state.", "The crystal's relaxation began in space group I222 with 8 atoms in the primitive cell, and ended within 0.03 Å of the higher symmetry of space group I-42m."]}, "run_times": {"this_property": ["r²SCAN single point (8 atoms, 6×6×6 k-mesh, spin-polarised): 31 s on 4 vCPUs (Intel Xeon).", "NumPy and SciPy, dipolar sum over the spin density: 5 s on 4 vCPUs (Intel Xeon).", "r²SCAN single point with force-theorem magnetic anisotropy, continued from the converged state (8 atoms, 6×6×6 k-mesh, 12×12×12 k-mesh for the non-self-consistent bands, spin-polarised): 4.5 min on 4 vCPUs (Intel Xeon).", "Together these used 20 vCPU-minutes."]}}